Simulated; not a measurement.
{"title": "Electromigration: the electrons' wind on dissolved Cr as it jumps into a vacancy of W", "method": "Plane-wave PAW DFT, at 570 eV with a Fermi–Dirac smearing of 0.1 eV and no spin–orbit coupling, in a cell of 64 sites at the cold lattice. r²SCAN relaxed this named jump's ends, from shaken starts, and its path, by a nudged elastic band of five images, and searched its start and top for lower electronic states. Other routes through the crystal weren't searched here. On a spline through that band, and with no further relaxation, 17 images (half of them by symmetry) gave self-consistent Hamiltonians on 5×5×5 k-points, which the program projected on s, p and d orbitals on 2×2×2. The highest energy is that of a parabola through the top three. The wind is from our own script, and not from that program. It sets each Hamiltonian into the infinite crystal, solves for the scattered waves at the Fermi level (broadened by 0.06 eV) to all orders, fills them as a current would with one relaxation time for all, in both spins, and sums their work on the atom and its yielding neighbours. Between images it interpolates the Hamiltonians by a cubic, and takes more points of that wherever the force peaks. PBEsol and RPBE take the same path, scaled to each one's own volume of the crystal, and start from the same spin state. In r²SCAN, PBEsol and RPBE we ran the images again and followed the atom's d shell. A search for lower states, which alone had fewer k-points, gave a further start at the first image and the middle one. Wherever an orbital's filling changed by over 0.2 between two images, or the shell's moment by over 0.5 μB, each one's state started a run at the other, and images were added between them unless both states lasted. The lowest state found is taken at each place, to within 2 meV. Each state has its own cubic, and a switch runs along a straight line between two Hamiltonians. This is a jump in the bulk, whereas atoms in a thin line mostly move along its boundaries and faces.", "our tests": "From cells of 64 sites to ones of 108 or 125, r²SCAN's K changed by 1 to 11% for the own atoms of Al, Cu and Mo, by 9 µΩ·cm (over half of a value near zero) for Rh's, and by 40% for Ni in NiAl. From about 100 sites to twice as many, it changed by 7% for that jump and by 4% for one of Al in CuAl2. Twice as many images changed it by 2% or less for Mn in Cu and Nb in Al3Nb, by 3 and 12 µΩ·cm (17% and nearly all, of values near zero) for Ir in IrAl and Rh in RhSi, and by 6 to 48% for Co in Cu, Rh, Ir, W and Co2Si, whose electronic state seems to switch on the way. A band of 11 images changed it by at most 5% in five crooked jumps, and twice the broadening raised Mo's by 11%. On unrelaxed jumps in PBEsol, a rough second route through the program's own linear response gave the force at the top within about 15% in Cu and Al and 35% in Mo. The single relaxation time is untested, and matters most where electrons and holes nearly cancel.", "lab check": "This method missed its lab check. Against 14 firmly measured effective charges times resistivities, nearly all in noble or simple metals, the main method had the wrong sign in 1 (sodium, whose cold cell distorted), and erred by a factor of 1.7 on average, with a wrong sign counted as tenfold. Against 14 less certain ones it had the wrong sign in 4, and the factor was 3.3. In transition metals its sign was wrong in 3 of 4. Most measurements include the direct force, and laboratories differ severalfold. We found none for Ru, Mo, Rh, Ir, W or a compound.", "host": {"formula": "W", "structure": "bcc", "space group": "Im-3m (229)", "a, b and c in r²SCAN, Å": [3.169, 3.169, 3.169]}, "jump": {"sites": "from the W site to another", "length, Å": 2.74, "in units of a, b and c": [0.5, 0.5, 0.5]}, "result": {"about": "K is the current's work over the whole jump, divided by the jump's length, the charge e and the current density. It's negative where the atom is pushed along the electrons' flow, towards the anode, and K over the metal's resistivity is the wind's part of this jump's effective charge Z*. The field's direct force isn't in it. An element's measured Z* combines all the jumps that carry it through the crystal, and a solute's also has the flow of vacancies around it.", "the wind's coefficient K, in µΩ·cm, for a current along the jump": {"r²SCAN": -272, "PBEsol": -127, "RPBE": -213}, "K with the Fermi level 0.05 eV lower and higher, in r²SCAN": [-282, -252], "direction": "As calculated, with the current along the jump, the wind pushes it along the electrons' flow in each method, and their range is 71% of their mean. K's real sign may be the opposite, since this method often had the wrong sign against the few, uncertain measurements in transition metals. This record's doubts may reach the sign too.", "the size of its mean force at 10 MA/cm², in r²SCAN, eV/µm": 0.27, "the highest energy over the start, with no current, eV": {"r²SCAN": 1.35, "PBEsol": 1.5, "RPBE": 1.34}, "rates": {"about": "The common logarithm of (kT/h) exp(−E/kT), per second, for this jump once the vacancy is there, with the highest energy as E. The prefactor is assumed, so it may be a power of ten or two off. In our tests, larger cells changed such barriers by up to 7%, or by up to about 2.5 powers of ten at 105 °C.", "105 °C": {"r²SCAN": -5.1, "PBEsol": -7.1, "RPBE": -5.0}, "400 °C": {"r²SCAN": 3.0, "PBEsol": 1.9, "RPBE": 3.1}}}, "along the path, in r²SCAN": {"the atom's progress along the jump at each image, Å": [-0.01, 0.15, 0.32, 0.49, 0.67, 0.84, 1.02, 1.2, 1.37, 1.55, 1.73, 1.9, 2.08, 2.25, 2.42, 2.59, 2.76], "energy at each image, eV": [0.0, 0.11, 0.34, 0.61, 0.87, 1.09, 1.25, 1.33, 1.35, 1.33, 1.25, 1.09, 0.87, 0.61, 0.34, 0.11, 0.0], "K in each stretch between images, µΩ·cm": [-174, -457, -461, -396, -267, -156, -126, -132, -132, -126, -155, -269, -396, -461, -459, -174], "its nearest atoms in r²SCAN, Å": {"at the start": ["6 W at 2.71", "1 W at 2.72", "1 W at 3.14", "5 W at 3.15"], "at the top": ["6 W at 2.66"]}, "its moment at each image, μB": [1.1, 1.8, 2.3, 2.6, 2.7, 2.8, 2.7, 2.5, 2.4, 2.5, 2.7, 2.8, 2.7, 2.6, 2.3, 1.8, 1.1], "the whole defect's resistivity, µΩ·cm per at.%": {"by our script, with Ziman's formula, along the jump": {"at the start": 14.8, "at the middle image": 18.5}}}, "the states of the atom's d shell": {"our tests": "Our tests above were made without following the states. With that, about 30% more images changed r²SCAN's K by at most 2 µΩ·cm (4%) for Co in Cu, Rh, Ir and W. A state that no start or search reaches would still be missed.", "r²SCAN": {"self-consistent runs": 17, "switches in the path's first half": "none"}, "PBEsol": {"self-consistent runs": 19, "switches in the path's first half": "none"}, "RPBE": {"self-consistent runs": 19, "switches in the path's first half": "none"}}, "doubts": ["Some of these results are doubtful; see the notes after them."], "series": ["The electrons' wind on dissolved Cr in conductors for wiring", "The electrons' wind on atoms that jump 2.74 Å into a vacancy of W"], "structures, in r²SCAN": {"crystal": {"primitive vectors, Å": [[-1.5845, 1.5845, 1.5845], [1.5845, -1.5845, 1.5845], [1.5845, 1.5845, -1.5845]], "atoms, Å": ["W 0 0 0"], "supercell, in primitive vectors": [[4, 0, 0], [0, 4, 0], [0, 0, 4]]}, "the jump's two sites, Å": [[0.0, 0.0, 0.0], [1.5845, 1.5845, 1.5845]], "the atom and its nearest at the start, from its first site": ["Cr -0.008 -0.007 -0.008", "W -1.564 1.573 -1.564", "W 1.573 -1.564 -1.563", "W -1.564 -1.563 1.573", "W 1.572 1.573 -1.547", "W -1.547 1.573 1.572", "W 1.573 -1.547 1.574", "W -1.58 -1.58 -1.579", "W 3.136 0.02 0.021", "W 0.019 0.019 3.137", "W 0.017 3.138 0.018", "W -3.16 -0.005 -0.004", "W -0.005 -3.159 -0.004", "W -0.005 -0.005 -3.16"], "the atom and its nearest at the top, from its first site": ["Cr 0.792 0.792 0.792", "W 1.602 1.603 -1.61", "W -1.61 1.603 1.601", "W -0.018 -0.018 3.194", "W 3.195 -0.019 -0.017", "W 1.604 -1.611 1.604", "W -0.019 3.195 -0.019", "W -1.536 -1.535 1.562", "W 3.121 3.12 0.022", "W 0.023 3.12 3.12", "W 1.561 -1.536 -1.536", "W -1.537 1.561 -1.537", "W 3.121 0.023 3.121", "W 1.587 4.732 1.586", "W -0.003 -3.147 -0.002", "W -3.148 -0.003 -0.002", "W -0.003 -0.003 -3.148", "W 4.733 1.587 1.587", "W 1.588 1.587 4.732", "W 3.168 3.168 3.167", "W -1.583 -1.584 -1.582"]}, "notes_on_the_results": {"doubts": ["The functionals differ widely here. A magnetic defect's scattering depends on how near each puts its spin-split levels to the Fermi level, so the first one's value is no surer than the others'."]}, "run_times": ["r²SCAN relaxation of the perfect crystal (1 atoms): 5 s on 8 vCPUs (AMD EPYC).", "r²SCAN relaxations and nudged elastic band in the DFT code (63 atoms): 8,965 s on 16 vCPUs (Intel Xeon 6975P-C).", "r²SCAN single points along a jump, with their models in local orbitals, in the DFT code (63 atoms): 2,490 s on 16 vCPUs (AMD EPYC).", "r²SCAN single points along a jump, with their models in local orbitals, in the DFT code (63 atoms): 890 s on one H100.", "PBEsol stresses of the perfect crystal, for its volume, in the DFT code (1 atoms): 7 s on 8 vCPUs (AMD EPYC).", "PBEsol single points along a jump, with their models in local orbitals, in the DFT code (63 atoms): 2,980 s on 16 vCPUs (Intel Xeon 6975P-C).", "PBEsol single points along a jump, with their models in local orbitals, in the DFT code (63 atoms): 708 s on one H100.", "RPBE stresses of the perfect crystal, for its volume, in the DFT code (1 atoms): 7 s on 8 vCPUs (AMD EPYC).", "RPBE single points along a jump, with their models in local orbitals, in the DFT code (63 atoms): 4,947 s on 16 vCPUs (Intel Xeon).", "RPBE single points along a jump, with their models in local orbitals, in the DFT code (63 atoms): 592 s on one H100.", "r²SCAN residual resistivity in the DFT code (63 atoms): 216 s on 16 vCPUs (AMD EPYC)."]}